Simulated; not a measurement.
{"formula": "C17H15N7O", "space_group": "P-1", "property": "band gap", "method": {"name": "HSE06, without phonons or spin–orbit coupling, but for the values that name the coupling", "program": "dft", "known_error": ""}, "notes": ["HSE06's band edges were sought on its k-mesh, at points where the ground state's bands lie at or near their edges, and where its own levels pointed to a narrower gap. So a place that symmetry doesn't fix is usually taken from those bands, and is only rough.", "Coordinates of k are in the reciprocal axes of the conventional cell."], "values": {"band_gap_eV": 3.63, "gap_type": "indirect, but nearly direct", "valence_top_at": "near k = (0.02, 0.25, −0.47)", "conduction_bottom_at": "zone-boundary point k = (0.5, −0.5, 0)", "least_direct_gap_eV": 3.65, "least_direct_gap_at": "near k = (0.48, 0.31, 0.05)", "band_gap_with_spin_orbit_eV": 3.62}, "structure": {"cell": {"a": 5.326, "b": 10.581, "c": 14.37, "alpha": 112.49, "beta": 95.72, "gamma": 92.51}, "sites": [["C", "2i", -0.0195, 0.1769, 0.0619], ["C", "2i", 0.0111, 0.2857, 0.4876], ["C", "2i", 0.0369, 0.3343, 0.4058], ["C", "2i", 0.0476, 0.0217, 0.7739], ["C", "2i", 0.0683, 0.1826, 0.5943], ["C", "2i", 0.1414, 0.1009, 0.6526], ["C", "2i", 0.1744, 0.2033, 0.5165], ["C", "2i", 0.1999, 0.4581, 0.8518], ["C", "2i", 0.22, 0.3919, 0.9182], ["C", "2i", 0.2235, 0.2262, 0.123], ["C", "2i", 0.2561, 0.9453, 0.7622], ["C", "2i", 0.3581, 0.0294, 0.637], ["C", "2i", 0.3658, 0.4996, 0.7077], ["C", "2i", 0.3782, 0.439, 0.7834], ["C", "2i", 0.4137, 0.949, 0.6917], ["C", "2i", 0.4143, 0.7039, 0.1543], ["C", "2i", 0.4172, 0.3095, 0.9158], ["H", "2i", 0.0786, 0.977, 0.1708], ["H", "2i", 0.0472, 0.5213, 0.8491], ["H", "2i", 0.0814, 0.4023, 0.9705], ["H", "2i", 0.2048, 0.2508, 0.2032], ["H", "2i", 0.2469, 0.7225, 0.3314], ["H", "2i", 0.2925, 0.8844, 0.8071], ["H", "2i", 0.2612, 0.7697, 0.1609], ["H", "2i", 0.3318, 0.6123, 0.5868], ["H", "2i", 0.3439, 0.1655, 0.4848], ["H", "2i", 0.2973, 0.3199, 0.1164], ["H", "2i", 0.3562, 0.1481, 0.0959], ["H", "2i", 0.4813, 0.0384, 0.5839], ["H", "2i", 0.4426, 0.2541, 0.965], ["H", "2i", 0.4237, 0.1108, 0.3206], ["H", "2i", 0.5215, 0.4847, 0.6613], ["O", "2i", 0.233, 0.326, 0.366], ["N", "2i", 0.0119, 0.9032, 0.28], ["N", "2i", 0.1418, 0.7467, 0.392], ["N", "2i", 0.1737, 0.6128, 0.6218], ["N", "2i", 0.1737, 0.5639, 0.6958], ["N", "2i", 0.18, 0.6832, 0.4557], ["N", "2i", 0.2139, 0.8639, 0.9869], ["N", "2i", 0.4311, 0.6414, 0.2193]], "relaxed_in": "r²SCAN+rVV10", "starting_structure": "a measured one from the Crystallography Open Database"}, "ground_state": {"method": "r²SCAN+rVV10", "program": "dft", "energy_above_hull_meV_per_atom": 245, "band_gap_eV": 2.87, "magnetic_order": "none"}, "notes_on_the_results": {"notes": ["The gap with spin–orbit coupling is HSE06's, less the 0.01 eV that the coupling takes from the gap in r²SCAN on this structure.", "The remaining notes are on the crystal's structure and ground state.", "Its volume ends 7% smaller than in the measured structure from which it began. The calculation leaves out thermal and zero-point expansion."]}, "run_times": {"this_property": ["HSE06 single point with band energies (80 atoms, 12 k-points, bands at 9 k-points): 96 s on 32 vCPUs (Intel Xeon).", "r²SCAN single point, 2 runs (80 atoms): 14 s (16 k-points) and 54 s (72 k-points) on 16 vCPUs (Intel Xeon).", "r²SCAN single point with band energies, 2 runs (80 atoms, 16 k-points): 38 s (bands at 87 k-points) and 39 s (bands at 69 k-points) on 16 vCPUs.", "r²SCAN+SOC single point with band energies (80 atoms, 16 k-points, with a search for the band edges over many further k-points): 51 s on 16 vCPUs (Intel Xeon).", "Together these used 1.7 vCPU-hours.", "Of these, the runs added for a study of the band edges with spin–orbit coupling (methods run: r²SCAN, r²SCAN+SOC) used 52 vCPU-minutes.", "A calculation may also rest on runs that weren't added for it."]}}